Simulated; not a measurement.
{"formula": "MnFe2Ga3", "space_group": "Cmmm", "property": "altermagnetism and spin splitting", "method": {"name": "r²SCAN", "program": "dft", "known_error": "Its classing of a given order agreed with a second analysis for all 137 antiferromagnets in our tests, so it is as sure as the calculated order and structure."}, "notes": ["The remaining notes are on the crystal's structure and ground state.", "r²SCAN puts the magnetic metals Cr, Fe and Co too low in energy beside many of their compounds, so one that has been made can seem unstable, most of all where that element is among its competing phases.", "r²SCAN can give a metal moments that are too large, or that the real one lacks, and can choose the wrong order."], "structure": {"cell": {"a": 3.744, "b": 11.332, "c": 3.743}, "sites": [["Mn", "2a", 0, 0, 0], ["Fe", "4i", 0, 0.3296, 0], ["Ga", "2c", 0.5, 0, 0.5], ["Ga", "4j", 0, 0.167, 0.5]], "relaxed_in": "r²SCAN", "starting_structure": "a calculated one from the Alexandria database"}, "values": {"is_altermagnet": false, "largest_spin_moment_within_a_sphere_μB": 3.28}, "ground_state": {"method": "r²SCAN", "program": "dft", "energy_above_hull_meV_per_atom": 9, "magnetic_order": "antiferromagnetic"}, "notes_on_the_results": {"notes": ["In the calculated order, spins are parallel out to 2.69 Å, and opposed in half of the Fe–Fe pairs at 3.74 Å and in half of the Mn–Mn pairs at 3.74 Å. The real crystal's pattern can be another.", "It isn't an altermagnet, since a translation takes one spin's atoms to the other's, which makes the two spins' bands the same at every k-point. None of the orders that were searched is one."]}}